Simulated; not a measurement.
{"defect": "interstitial H", "place": "1.2 Å into the amorphous SiO₂ from interface 1, the Si face, (0001), of 4H-SiC under SiO₂", "stack": "SiO₂ on the polar faces of 4H-SiC (model 3)", "series": ["interstitial H in a stack of SiO₂ on the polar faces of 4H-SiC (model 3), by its depth at interface 1, the Si face, (0001), of 4H-SiC under SiO₂"], "model": "The clean cell has 280 atoms and is 11.1 × 11.1 Å in the plane. It repeats 15 Å of 4H-SiC and 12 Å of amorphous SiO₂, with no vacuum. In the plane the 4H-SiC has r²SCAN's lattice constant (a = 3.078 Å). The film is one small, fully bonded network of about 2.2 g/cm³, which stands in for the glass. Interface 1 has 11 Si–O bonds to the film, with one C adatom on a hollow between three Si (the H3 site). Interface 2 has six C–Si and three C–O bonds to the film. The cell is one of 48 networks that were annealed by switching bonds under a model of springs, with eight H atoms on chosen sorts of site. The learned potential PET-MAD relaxed the lowest, and r²SCAN chose among eight for a low energy, a clean gap, a small field in the channel and a usual density. The cell was aged until 47 anneals and pushes with PET-MAD proposed nothing that r²SCAN put 0.01 eV lower. r²SCAN then relaxed its atoms and its period. A real interface has many local structures, and this is only one.", "method": "Plane-wave PAW DFT in our DFT code, with waves that fade out about a cutoff of 510 eV and end at 561, the one k-point (¼, ¼, ¼) and 0.01 eV of Gaussian smearing. The meta-GGA r²SCAN and the screened hybrid HSE06 each relaxed all the atoms, at a fixed lattice. The learned potential PET-MAD, which knows no charge, relaxed 74 starts near this site and proposed 29 forms. Rough neutral single points, and then the relaxed states' orbitals, suggested which charges could be stable with the Fermi level between about -1.6 and 4.7 eV on HSE06's scale below. No charge past ±4 was tried, nor past ±2 in a cell that differs from the clean one only by an O atom or an added H. r²SCAN relaxed the likeliest forms, and some that were built by rule, with the charge +1, 0 or −1. In each charge that it held, it also relaxed any new form among the lowest two that another learned potential found from those forms and 32 or more distortions. That search had two rounds, whose starts and forms are counted together, repeats included. The second had more and other distortions, and handed up to twice as many forms to r²SCAN. HSE06 relaxed the lowest of them and further starts, with the charge +1, 0 or −1. Each charge's lowest state was then solved again, in every functional, with a free spin and a search for lower electronic states. A charge counts only if it stays at the defect. Its periodic images are removed by this study's own solution of Komsa and Pasquarello's model, with a Gaussian charge and a fitted dipole between layers of calculated permittivity, lined up at the far atoms. As a check, HSE06 relaxed each state again in a cell of twice the area, without that search. A layer's band edges are calculated apart, in the same functional on a k-mesh, and lined up by the potential at its inner atoms. They are the bulk material's, and lack a thin layer's confinement, though a monolayer's are those of the lone sheet. A crystal's have r²SCAN's shift from spin–orbit coupling, which nothing else has, and a glass's lie in the tails of its bands. No energy has vibrations or temperature.", "known_errors": "Against 10 measured levels of dangling bonds at Si and SiC under SiO₂, HSE06 was 0.58 eV off on average (28% of the gap). That failed our check, as it did no better between like cases than predicting no change. On Si its +1/0 levels were on average 0.31 eV too low (28%), and its 0/−1 levels 0.13 eV too high (12%). On SiC those of a C adatom over a second-layer C, which may not be the measured centre, were 2.01 eV too high (62%). On the hollow site, which was tried afterwards, its +1/0 level was 0.43 eV too low (13%), and its 0/−1 level 0.92 eV too high (28%). Against 46 measured levels of main-group defects in bulk crystals, placed in the middle of such stacks' channels, HSE06 gave a value for 43, and was 0.13 eV off on average (7% of the gap). That missed our marks, but beat predicting no change between like cases. Against 24 measured levels of transition metals placed likewise, HSE06 was 0.18 eV off on average (13% of the gap). That passed our check. Against 9 measured levels in insulators, which are less surely assigned, HSE06 gave a value for 7, and was 0.54 eV off on average (8% of the insulator's calculated gap), mostly too low. That missed our marks, but beat predicting no change between like cases. Against 36 measured valence offsets at insulators, HSE06 was 0.73 eV off on average (36% of their size), mostly too low. That missed our marks, but beat predicting no change between like cases. HSE06's isotropic hyperfine couplings were a median of 22% from 9 measured ones. That missed our marks, but beat predicting no change between like cases. This stack's HSE06 barrier for holes from 4H-SiC into amorphous SiO₂, at its (0001) face, is 0.30 eV (11%) under the median of 4 laboratories' measurements, which span 1.1 eV. This stack's HSE06 barrier for electrons from the valence edge of 4H-SiC into amorphous SiO₂, at its (0001) face, is 1.05 eV (18%) under one laboratory's measurement. A 4×4 k-mesh moved r²SCAN's formation energies of seven defects by up to 0.03 eV (about 1%) in a stack on Si that is 12 Å wide, and a Si vacancy's by 0.18 eV (about 5%) in one of 11 Å. The search for forms had one round unless the method says two, and it can miss a lower one, above all in a glass. After one round, a harder search put some charge over 0.1 eV lower in r²SCAN in 18 of 70 random defects, by 0.55 eV on average (19% of those formation energies) and up to 1.3. After two, a third round did so in 8 of 50 others, by 0.47 eV on average (23% of those formation energies) and up to 1.0. A state with fewer than two unpaired electrons had our DFT code's light search for lower electronic states, and its standard one lowered none of 180 such states. In 139 defects, VASP's r²SCAN levels on the same structures differed by 0.02 eV on average (0.8% of the first layer's HSE06 gap).", "notes": ["The defect may have further levels in its own layer's wider gap, since a charge whose orbital lies in the bands of 4H-SiC can't be kept on it here."], "conventions": "Edges, levels and orbitals count from each functional's own valence edge of 4H-SiC, where that layer comes nearest to the defect. A formation energy has the Fermi level there, and exchanges atoms with H₂ molecules. Atoms keep their numbers in the clean stack. The near atoms' places count from the defect's centre, with z across the layers. Each is at its periodic image nearest that, so a bond may cross the cell's edge. An IAO charge is an atom's charge in our DFT code's intrinsic atomic orbitals. A distortion includes any shift of whole layers against each other, which so small a cell can exaggerate.", "band_edges_eV": {"HSE06": {"4H-SiC": {"valence": 0.0, "conduction": 3.13}, "amorphous SiO₂": {"valence": -2.56, "conduction": 4.91}}, "HISS": {"4H-SiC": {"valence": 0.0, "conduction": 3.67}, "amorphous SiO₂": {"valence": -2.92, "conduction": 5.62}}, "TASK": {"4H-SiC": {"valence": 0.0, "conduction": 2.96}, "amorphous SiO₂": {"valence": -2.36, "conduction": 6.14}}, "r²SCAN": {"4H-SiC": {"valence": 0.0, "conduction": 2.6}, "amorphous SiO₂": {"valence": -2.12, "conduction": 4.24}}, "G₀W₀ from HSE06, in the bulk crystal, on HSE06's scale, with no like correction to the defect's levels": {"known_error": "G₀W₀'s edges aren't shown to be better than the hybrids'.", "4H-SiC": {"valence": -0.68, "conduction": 3.01}}}, "lowest held charges as the Fermi level rises through the gap of 4H-SiC": {"HSE06": ["+1", "0", "−1"], "HISS": ["+1", "0", "−1"], "TASK": ["+1", "0", "−1"], "r²SCAN": ["+1", "0", "−1"]}, "charge_transition_levels": [{"charges": "+1/0", "eV": {"HSE06": 1.76, "HISS": 2.05, "TASK": 1.47, "r²SCAN": 1.3}, "against 4H-SiC": {"in the gap": ["HSE06", "HISS", "TASK", "r²SCAN"]}, "in_HSE06": {"both_charges_can_be_the_lowest": true, "mass_weighted_distortion_angstrom_root_u": 1.9, "from the edges of 4H-SiC, eV": {"over_valence": 1.76, "under_conduction": 1.37}, "from the edges of amorphous SiO₂, eV": {"over_valence": 4.32, "under_conduction": 3.15}, "at the fixed atoms of charge +1": {"vertical_level_eV": 2.43, "relaxation_energy_eV": 0.67}, "at the fixed atoms of charge 0": {"vertical_level_eV": 0.87, "relaxation_energy_eV": 0.89}, "eV in a cell of twice the area": 1.73}}, {"charges": "0/−1", "eV": {"HSE06": 2.72, "HISS": 3.16, "TASK": 2.08, "r²SCAN": 2.26}, "against 4H-SiC": {"in the gap": ["HSE06", "HISS", "TASK", "r²SCAN"]}, "in_HSE06": {"both_charges_can_be_the_lowest": true, "mass_weighted_distortion_angstrom_root_u": 2.6, "note": "The two charges differ in their bonds, so the distortion and any relaxation energy include that rebonding, which may have a barrier.", "from the edges of 4H-SiC, eV": {"over_valence": 2.72, "under_conduction": 0.41}, "from the edges of amorphous SiO₂, eV": {"over_valence": 5.28, "under_conduction": 2.19}, "at the fixed atoms of charge 0": {"vertical_level_eV": 3.51}, "at the fixed atoms of charge −1": {"vertical_level_eV": 1.71, "relaxation_energy_eV": 1.01}, "eV in a cell of twice the area": 2.71}}], "U = E(q+1) + E(q−1) − 2E(q), in eV, by q": {"0": {"HSE06": 0.96, "HISS": 1.11, "TASK": 0.61, "r²SCAN": 0.96}}, "charge_states": [{"charge": "+1", "in_HSE06": {"net_spin_moment_mu_B": 0, "atoms": [{"atom": "H281", "bonds_angstrom": {"C181": 1.1}, "iao_charge": 0.17}, {"atom": "Si170", "bonds_angstrom": {"C157": 1.796, "C158": 1.798, "C154": 1.8}, "bond_angles_degrees": [114.5, 119.1, 119.4], "iao_charge": 1.21, "iao_charge_in_the_clean_stack": 1.03}, {"atom": "C181", "bonds_angstrom": {"H182": 1.083, "H281": 1.1, "Si175": 1.966, "Si176": 1.974}, "bond_angles_degrees": [84.7, 104.8, 115.9, 116.1, 117.5, 117.7], "iao_charge": -0.79, "iao_charge_in_the_clean_stack": -0.82}], "new_bonds_angstrom": {"C181–H281": 1.1}, "broken_bonds_angstrom": {"Si170–C181": 2.91}, "largest_move_of_a_host_atom_angstrom": {"within 5 Å": 1.13, "beyond": 0.12}, "localised_orbitals": [{"eV": 2.18, "spin": "both", "filling": 0.0, "share_on_the_near_atoms": 0.6, "largest_shares": {"Si170": 0.35, "C154": 0.06, "H281": 0.06}}], "included_correction_for_periodic_images_eV": 0.06, "near_atoms_angstrom": {"H281": [-0.15, -0.03, -0.15], "C181": [0.83, 0.25, -0.57], "H182": [1.45, 0.43, 0.3], "O257": [-1.26, 1.24, 1.91], "Si175": [1.53, -0.9, -1.99], "Si176": [0.8, 1.65, -1.97], "Si170": [-1.39, -0.37, -2.35], "O254": [-1.92, 2.33, -0.38], "O278": [-0.34, -3.04, -0.46], "O277": [1.13, -2.4, 1.6], "C158": [-0.93, 1.33, -2.67], "C157": [-0.1, -1.57, -2.7], "O275": [0.28, -0.43, 3.14], "Si211": [-2.05, 2.44, 1.22], "Si190": [-1.04, 0.49, 3.34], "C160": [2.14, 0.66, -2.77], "Si203": [0.75, -3.59, 0.6], "C154": [-3.11, -0.86, -2.51]}}, "change of HSE06's formation energy in a cell of twice the area, eV": 0.02, "higher_forms_without_the_electronic_search": {"r²SCAN": [{"eV_higher": 1.38, "net_spin_moment_mu_B": 0, "new_bonds_angstrom": {"O265–H281": 0.99}}, {"eV_higher": 1.62, "net_spin_moment_mu_B": 0, "new_bonds_angstrom": {"O238–H281": 1.02}}, {"eV_higher": 1.66, "net_spin_moment_mu_B": 0, "new_bonds_angstrom": {"Si198–O276": 1.79, "O265–H281": 0.96}, "broken_bonds_angstrom": {"Si198–O265": 3.28}}, {"eV_higher": 1.97, "net_spin_moment_mu_B": 0, "new_bonds_angstrom": {"O225–H281": 0.97}}]}}, {"charge": "0", "formation_energy_eV": {"HSE06": -0.08, "HISS": -0.21, "r²SCAN": -0.12}, "in_HSE06": {"net_spin_moment_mu_B": 1, "atoms": [{"atom": "H281", "bonds_angstrom": {"C181": 1.091}, "iao_charge": 0.19}, {"atom": "Si170", "bonds_angstrom": {"C154": 1.868, "C157": 1.876, "C158": 1.876}, "bond_angles_degrees": [106.5, 112.7, 112.7], "iao_charge": 0.78, "iao_charge_in_the_clean_stack": 1.03}, {"atom": "C181", "bonds_angstrom": {"H182": 1.08, "H281": 1.091, "Si175": 1.965, "Si176": 1.977}, "bond_angles_degrees": [84.6, 106.7, 113.7, 114.0, 118.5, 118.6], "iao_charge": -0.8, "iao_charge_in_the_clean_stack": -0.82}], "new_bonds_angstrom": {"C181–H281": 1.09}, "broken_bonds_angstrom": {"Si170–C181": 2.84}, "largest_move_of_a_host_atom_angstrom": {"within 5 Å": 1.36, "beyond": 0.16}, "hirshfeld_spins": {"Si170": 0.55}, "hyperfine_couplings_MHz": [{"atom": "Si170", "isotope": "Si-29", "isotropic": -645.6, "principal_values": [-791.1, -573.7, -572.1]}, {"atom": "C154", "isotope": "C-13", "isotropic": 32.9, "principal_values": [26.9, 27.4, 44.4]}, {"atom": "H281", "isotope": "H-1", "isotropic": 7.6, "principal_values": [-2.6, 3.1, 22.4]}, {"atom": "C181", "isotope": "C-13", "isotropic": 14.9, "principal_values": [10.9, 11.6, 22.1]}], "localised_orbitals": [{"eV": 1.22, "spin": "up", "filling": 1.0, "share_on_the_near_atoms": 0.72, "largest_shares": {"Si170": 0.45, "C154": 0.08, "H281": 0.08}}], "included_correction_for_periodic_images_eV": 0.0, "near_atoms_angstrom": {"H281": [0.0, 0.0, 0.0], "C181": [0.91, 0.27, -0.54], "H182": [1.66, 0.47, 0.2], "Si170": [-1.41, -0.38, -2.05], "O257": [-1.25, 1.25, 1.91], "Si175": [1.51, -0.91, -1.99], "Si176": [0.79, 1.64, -1.96], "O254": [-1.93, 2.38, -0.37], "O277": [1.13, -2.41, 1.59], "C158": [-0.93, 1.32, -2.66], "C157": [-0.11, -1.57, -2.69], "O278": [-0.36, -3.08, -0.45], "O275": [0.28, -0.43, 3.15], "Si211": [-2.04, 2.45, 1.22], "Si190": [-1.03, 0.5, 3.33], "C160": [2.14, 0.66, -2.76], "Si203": [0.75, -3.6, 0.59], "C154": [-3.14, -0.87, -2.56]}}, "change of HSE06's formation energy in a cell of twice the area, eV": -0.01, "higher_forms_without_the_electronic_search": {"r²SCAN": [{"eV_higher": 0.23, "net_spin_moment_mu_B": 1, "new_bonds_angstrom": {"Si170–H281": 1.48}, "broken_bonds_angstrom": {"Si170–C181": 2.83}}]}}, {"charge": "−1", "formation_energy_eV": {"HSE06": 2.64, "HISS": 2.95, "r²SCAN": 2.14}, "in_HSE06": {"net_spin_moment_mu_B": 0, "atoms": [{"atom": "H281", "bonds_angstrom": {"Si170": 1.47}, "iao_charge": -0.11}, {"atom": "Si170", "bonds_angstrom": {"H281": 1.47, "C158": 1.883, "C157": 1.884, "C154": 1.942}, "bond_angles_degrees": [98.6, 107.2, 107.5, 107.9, 116.9, 117.5], "iao_charge": 0.94, "iao_charge_in_the_clean_stack": 1.03}, {"atom": "C181", "bonds_angstrom": {"H182": 1.078, "Si175": 1.842, "Si176": 1.846}, "bond_angles_degrees": [88.5, 132.1, 132.8], "iao_charge": -0.99, "iao_charge_in_the_clean_stack": -0.82}], "new_bonds_angstrom": {"Si170–H281": 1.47}, "broken_bonds_angstrom": {"Si170–C181": 2.69}, "largest_move_of_a_host_atom_angstrom": {"within 5 Å": 0.62, "beyond": 0.29}, "localised_orbitals": [{"eV": 1.92, "spin": "both", "filling": 1.0, "share_on_the_near_atoms": 0.71, "largest_shares": {"C181": 0.49}}], "included_correction_for_periodic_images_eV": 0.11, "near_atoms_angstrom": {"H182": [0.43, 0.14, 0.32], "C181": [0.95, 0.29, -0.62], "H281": [-1.55, -0.43, -0.48], "Si170": [-1.31, -0.35, -1.93], "Si175": [1.53, -0.86, -1.93], "Si176": [0.82, 1.61, -1.91], "O257": [-1.27, 1.26, 1.92], "C157": [-0.08, -1.58, -2.67], "C158": [-0.93, 1.35, -2.64], "O277": [1.13, -2.43, 1.6], "O254": [-1.97, 2.4, -0.37], "O278": [-0.36, -3.12, -0.45], "O275": [0.26, -0.44, 3.14], "Si211": [-2.07, 2.46, 1.22], "Si190": [-1.04, 0.5, 3.32], "C160": [2.15, 0.67, -2.79], "Si203": [0.76, -3.62, 0.59], "C154": [-3.08, -0.85, -2.55]}}, "change of HSE06's formation energy in a cell of twice the area, eV": -0.03, "higher_forms_without_the_electronic_search": {"r²SCAN": [{"eV_higher": 0.43, "net_spin_moment_mu_B": 0, "new_bonds_angstrom": {"C181–H281": 1.08}, "broken_bonds_angstrom": {"Si170–C181": 2.84}}, {"eV_higher": 0.96, "net_spin_moment_mu_B": 0, "new_bonds_angstrom": {"Si194–H281": 1.49}}, {"eV_higher": 1.2, "net_spin_moment_mu_B": 0, "new_bonds_angstrom": {"Si194–H281": 1.46}, "broken_bonds_angstrom": {"Si194–O253": 2.67}}, {"eV_higher": 1.33, "net_spin_moment_mu_B": 0, "new_bonds_angstrom": {"Si198–H281": 1.5}}, {"eV_higher": 1.43, "net_spin_moment_mu_B": 0, "new_bonds_angstrom": {"Si195–H281": 1.53}}, {"eV_higher": 1.61, "net_spin_moment_mu_B": 0, "new_bonds_angstrom": {"Si190–H281": 1.53}}, {"eV_higher": 2.21, "net_spin_moment_mu_B": 0, "new_bonds_angstrom": {"Si214–H281": 1.49}}]}}], "agreement_of_the_functionals": {"formation_energies_of_one_sign": "3 of 3"}, "run_times": ["r²SCAN relaxation in our DFT code, 27 runs (280 to 281 atoms): 40 to 622 s each on 16 vCPUs (AMD EPYC, AMD EPYC 9755, Intel Xeon, Intel Xeon Platinum 8375C).", "search of the defect's forms with the learned potential PET-MAD, 2 runs (281 atoms): 553 to 697 s each on 16 vCPUs (AMD EPYC).", "r²SCAN single point with a search for lower states in our DFT code, 4 runs (280 to 281 atoms): 90 to 340 s each on 16 vCPUs (AMD EPYC, Intel Xeon).", "r²SCAN rough single points on the proposed forms in our DFT code, 8 runs (281 atoms): 74 to 257 s each on 16 vCPUs (AMD EPYC, AMD EPYC 9755, Intel Xeon).", "relaxations with a learned potential, and not DFT, 6 runs (281 atoms): 8 to 19 s each on one shared H100.", "HSE06 relaxation in our DFT code, 4 runs (280 to 281 atoms): 240 to 525 s each on 16 vCPUs (AMD EPYC, Intel Xeon).", "HSE06 single point with a search for lower states in our DFT code (280 atoms): 31 s on one H200.", "HSE06 single point with a search for lower states in our DFT code, 7 runs (281 atoms): 396 to 1,345 s each on 32 vCPUs (AMD EPYC, AMD EPYC 9755, Intel Xeon).", "HISS single point with a search for lower states in our DFT code, 3 runs (281 atoms): 856 to 1,734 s each on 32 vCPUs (AMD EPYC 9755, Intel Xeon).", "HISS single point with a search for lower states in our DFT code (280 atoms): 70 s on one H200.", "TASK single point with a search for lower states in our DFT code, 4 runs (280 to 281 atoms): 89 to 335 s each on 16 vCPUs (AMD EPYC, Intel Xeon).", "HSE06 relaxation in our DFT code (560 atoms): 70 s on one H200.", "HSE06 relaxation in our DFT code, 3 runs (561 atoms): 30 to 86 s each on one H100."]}